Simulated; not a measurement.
{"formula": "ZnTeF6", "space_group": "R-3", "property": "band gap under pressure", "method": {"name": "r²SCAN, from cells of slightly less and more volume with the shape and atoms relaxed, at 0 K", "program": "dft", "known_error": "In our tests of r²SCAN on nine mostly stiff crystals without moments, the gap's dE/d ln V was on average 1.0 eV from the measured one and its dE/dP 7 meV per GPa, though a soft crystal's error per GPa can be many times that."}, "notes": ["The slopes leave out spin–orbit coupling, which can change them.", "The remaining notes are on the crystal's structure and ground state.", "The gap of a halide in r²SCAN is typically 25 to 35% too narrow, by our tests.", "With spin–orbit coupling a gap in r²SCAN is usually too narrow, so it needn't be nearer the real one than the gap without."], "caution": "Some of these results are doubtful; see the notes after them.", "structure": {"cell": {"a": 5.262, "c": 14.37}, "sites": [["Zn", "3a", 0, 0, 0], ["Te", "3b", 0, 0, 0.5], ["F", "18f", 0.0064, 0.3725, 0.749]], "relaxed_in": "r²SCAN", "starting_structure": "a calculated one, made by putting other elements into a structure from the Materials Project or the Crystallography Open Database and relaxing it with the learned potential PET-OMat"}, "values": {"gap_slope_with_pressure_meV_per_GPa": 131, "gap_slope_with_log_volume_eV": -2.01, "least_direct_gap_slope_with_log_volume_eV": -0.84, "hydrostatic_bulk_modulus_GPa": 15.3}, "ground_state": {"method": "r²SCAN", "program": "dft", "energy_above_hull_meV_per_atom": 103, "band_gap_eV": 3.91, "band_gap_with_spin_orbit_eV": 3.78, "magnetic_order": "none"}, "notes_on_the_results": {"notes": ["With 2% less and more volume (steps of 0.02 in ln V), and the shape and atoms relaxed, the pressure changes by +0.35 and −0.26 GPa, which is a bulk modulus of 15.3 GPa. Each 1% of volume changes a by 0.55% and c by −0.11%.", "The r²SCAN gap changes by +39 meV when squeezed and by −42 meV when stretched, so dE/d ln V is −2.01 eV and dE/dP is 131.5 meV per GPa.", "The least direct gap changes by +18 meV when squeezed and by −16 meV when stretched, so its dE/d ln V is −0.84 eV and its dE/dP is 55.2 meV per GPa.", "A slope of under 1 eV in the volume is within the method's error, so even its sign is unsure."]}, "run_times": {"this_property": ["r²SCAN relaxation in a fixed cell, 5 runs (8 atoms, 7×7×7 k-mesh): from 5 s (1 step) to 10 s (4 steps) on 16 vCPUs (AMD EPYC), summing to 38 s.", "r²SCAN single point with band energies, 3 runs (8 atoms, 98 k-points, bands at 52 k-points): 8 s each on 4 vCPUs (AMD EPYC), summing to 24 s.", "Together these used 12 vCPU-minutes."]}}